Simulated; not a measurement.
{"formula": "FeGa3", "space_group": "P4_2/mnm", "property": "surface energy and band edges", "of": {"face": "(0 0 1)", "terminations": ["half a plane of Ga, with Ga at 0.18 Å beneath it as cut", "half a plane of Ga, with FeGa at 1.54 Å beneath it as cut"]}, "method": {"name": "r²SCAN on a slab, with HSE06 for the band edges that are marked so", "program": "dft", "known_error": "We haven't tested such a face's values against measurement."}, "notes": ["The slab has no spin, so any moment that Fe would take up at the face is left out.", "The surface stress is rough: in our test on one face of a metal, it went from 0.8 to 1.9 N/m with the mesh and the thickness.", "The cut leaves half of one plane on each side, and a face that ends in a whole plane can have very different values.", "The cut breaks 23.5 Ga–Ga (2.72 to 2.90 Å) and 13.1 Fe–Ga (2.37 to 2.47 Å) bonds per nm², for the two new faces together.", "The slab's two sides differ, so its energy and stress are their means, and any pair of numbers is in the order of the terminations.", "The slab is bare and stoichiometric. A learned potential (PET-OMat) chose its cut and starting positions, from which r²SCAN relaxed it, with its middle held. A reconstruction may have been missed.", "The remaining notes are on the crystal's structure and ground state.", "In an intermetallic compound, boride, carbide or silicide of a transition metal, the gap in r²SCAN can be too wide as well as too narrow."], "caution": "Some of these results are doubtful; see the notes after them.", "structure": {"cell": {"a": 6.185, "c": 6.495}, "sites": [["Fe", "4f", 0.157, 0.157, 0], ["Ga", "4c", 0, 0.5, 0], ["Ga", "8j", 0.3447, 0.3447, 0.2637]], "relaxed_in": "r²SCAN", "starting_structure": "a measured one from the Crystallography Open Database", "slab": {"atoms": 96, "thickness_A": 19.5, "surface_cell": {"a": 6.19, "b": 12.37, "gamma": 90.0}}}, "values": {"mean_surface_energy_J_per_m2": 1.65, "ionisation_energy_eV": null, "electron_affinity_eV": null, "mean_tensile_surface_stress_averaged_over_directions_N_per_m": 1.7, "outer_atoms_move_out_from_slab_middle_A": [{"Ga": -0.44}, {"Ga": 0.41}]}, "ground_state": {"method": "r²SCAN", "program": "dft", "energy_above_hull_meV_per_atom": 0, "magnetic_order": "none"}, "notes_on_the_results": {"notes": ["Once relaxed, the slab seems to have an electric field inside, which tilts its levels from one face to the other. So its levels are unreliable, and aren't given as values.", "Relaxing moves Ga atoms by up to 1.4 Å, so the values are of a face that has rearranged, and may no longer end as it was cut.", "The slab has no gap, because its faces have states of their own or charge passes between them. Moments or a larger reconstruction could open a gap and lower the energy.", "Another cut of this face, which the learned potential puts about as low or lower, wasn't calculated to the end or failed a check."]}, "run_times": {"this_property": ["The learned potential PET-OMat, first guess at the structure, which DFT may not use (16 atoms): 9 s on 4 vCPUs (Intel Xeon).", "The learned potential PET-OMat, screening and relaxations of candidate slabs, 3 runs (at most 128 atoms): from 57 s (1 face) to 10 min (13 faces) on 16 vCPUs, summing to 13 min.", "r²SCAN single point, 26 runs: from 24 s (32 atoms, 90 k-points) to 71 min (96 atoms, 49 k-points, cell with vacuum) on 16 vCPUs, summing to 5.0 h.", "r²SCAN single point, 2 runs (16 atoms): 10 s (150 k-points) and 42 s (160 k-points) on 4 vCPUs (AMD EPYC).", "r²SCAN single point, 4 runs (cell with vacuum): from 14 min (96 atoms, 45 k-points) to 2.3 h (160 atoms, 28 k-points) on 32 vCPUs (AMD EPYC), summing to 3.4 h.", "r²SCAN relaxation in a fixed cell, 14 runs (cell with vacuum): from 13 min (48 atoms, 25 k-points, 6 steps) to 1.9 h (96 atoms, 18 k-points, 6 steps) on 16 vCPUs, summing to 9.0 h.", "r²SCAN relaxation in a fixed cell (160 atoms, 15 k-points, cell with vacuum, 6 steps): 64 min on 32 vCPUs (AMD EPYC).", "HSE06 single point with band energies (16 atoms, 54 k-points, bands at 3 k-points): 81 s on 16 vCPUs (AMD EPYC).", "r²SCAN single point with band energies, 2 runs (16 atoms, bands at 1 k-point): 8 s (54 k-points) and 11 s (5×5×5 k-mesh) on 4 vCPUs (AMD EPYC).", "r²SCAN single point with band energies (160 atoms, 28 k-points, bands at 14 k-points, cell with vacuum): 2.4 h on 32 vCPUs (AMD EPYC).", "HSE06 single point (48 atoms, 9 k-points, cell with vacuum): 2.0 h on 16 vCPUs (AMD EPYC).", "HSE06 single point, 3 runs (64 atoms, cell with vacuum): from 90 min (9 k-points) to 2.8 h (8 k-points) on 32 vCPUs (AMD EPYC), summing to 6.8 h.", "HSE06 single point, with its SCF unconverged (64 atoms, 8 k-points, cell with vacuum): 26 min on 32 vCPUs (AMD EPYC).", "Together these used 712 vCPU-hours.", "These runs were for 6 cuts of its faces together."]}}